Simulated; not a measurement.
{"formula": "K2Mg(SeO3)2", "space_group": "R-3m", "property": "effective masses", "method": {"name": "r²SCAN without spin–orbit coupling or phonons, as the bare bands' conductivity masses, averaged over each edge's carriers at 300 K", "program": "The DFT code and BoltzTraP2 26.3.1", "known_error": "We have no test on bands as narrow as its holes', whose masses depend strongly on the functional, and whose real carriers often hop as small polarons, while in our tests the electrons' masses of 12 semiconductors were 8% off HSE06's."}, "notes": ["A carrier's mass is the harmonic mean over directions.", "The distance to the next band is the least at one k-point, among the states within 0.1 eV of the edge.", "Coordinates of k are in the reciprocal axes of the conventional cell.", "The remaining notes are on the crystal's structure and ground state.", "The gap in r²SCAN is typically 20 to 30% too narrow, by our tests."], "structure": {"cell": {"a": 5.533, "c": 18.479}, "sites": [["K", "6c", 0, 0, 0.194], ["Mg", "3a", 0, 0, 0], ["Se", "6c", 0, 0, 0.3682], ["O", "18h", 0.1612, 0.8388, 0.5936]], "relaxed_in": "r²SCAN", "starting_structure": "a calculated one, made by putting other elements into a structure from the Materials Project or the Crystallography Open Database and relaxing it with the learned potential PET-OMat"}, "values": {"electron_mass_mₑ": 2.6, "electron_masses_by_direction_mₑ": {"in the ab plane": 1.8, "along c": 22}, "electron_density_of_states_mass_mₑ": 8.8, "effective_density_of_conduction_states_at_300_K_per_cm3": 6.5e+20, "conduction_bottom_at": "near k = (0.32, 0.32, 0)", "distance_to_the_next_conduction_band_eV": 0.26, "hole_mass_mₑ": 6.4, "hole_masses_by_direction_mₑ": {"in the ab plane": 5.8, "along c": 8.5}, "hole_density_of_states_mass_mₑ": 16, "effective_density_of_valence_states_at_300_K_per_cm3": 1.5e+21, "valence_top_at": "near k = (0.19, 0.41, 1)", "distance_to_the_next_valence_band_eV": 0.2}, "ground_state": {"method": "r²SCAN", "program": "dft", "energy_above_hull_meV_per_atom": 0, "magnetic_order": "none"}, "run_times": {"this_property": ["r²SCAN single point with band energies, 2 runs (11 atoms, 4×4×4 k-mesh): 6 s (bands at 2 k-points) and 9 s (bands at 40 k-points) on 4 vCPUs (Intel Xeon).", "r²SCAN single point with band energies, 4 runs (11 atoms, 4×4×4 k-mesh): from 4 s (bands at 254 k-points) to 9 s (bands at 320 k-points) on 16 vCPUs (AMD EPYC), summing to 26 s.", "BoltzTraP2, band interpolation and Boltzmann transport (11 atoms, 5 bands, 486 irreducible k-points): 9 s on 4 vCPUs (AMD EPYC).", "Together these used 8.5 vCPU-minutes."]}}